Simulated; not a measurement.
{"formula": "Nb2O5", "space_group": "P2_1/m", "property": "electronic permittivity and Born charges", "method": {"name": "HSE06 perturbation theory, with the ions held, on the structure from r²SCAN+rVV10", "program": "dft", "known_error": "In our tests of HSE06 on 19 crystals without moments, the electronic permittivity was typically 2% from the measured one, and at worst 35% too low."}, "notes": ["The indices and the reflectance, at normal incidence, hold well below the gap and above the vibrations, and the polarisability is by Clausius and Mossotti's relation. A single permittivity is a mean over directions, and the single index and the reflectance follow from the mean electronic permittivity. The principal indices are listed lowest first, and the birefringence is their spread.", "Tensors have x along a and y in the plane of a and b, and a Born tensor is that of the atom at its site's listed position, with a row for each direction of the field. An element's sites are numbered in the structure's order.", "The structure's stability wasn't tested in HSE06.", "The remaining notes are on the crystal's structure and ground state.", "In a wide-gap oxide of Ti, V, Nb, Ta, Mo or W, the gap in r²SCAN+rVV10 is typically 0 to 15% below the measured edge of absorption, by our tests."], "caution": "The crystal's structure or ground state is in some doubt; see the notes after the results.", "structure": {"cell": {"a": 6.658, "b": 3.792, "c": 6.843, "beta": 90.36}, "sites": [["Nb", "2e", 0.1984, 0.25, 0.106], ["Nb", "2e", 0.734, 0.25, 0.3088], ["O", "2e", 0.0327, 0.25, 0.3223], ["O", "2e", 0.251, 0.25, 0.7914], ["O", "2e", 0.459, 0.25, 0.1729], ["O", "2e", 0.6712, 0.25, 0.5511], ["O", "2e", 0.8585, 0.25, 0.9682]], "relaxed_in": "r²SCAN+rVV10", "starting_structure": "a calculated one from the Materials Project"}, "values": {"electronic_permittivity": 4.61, "refractive_index": 2.15, "principal_refractive_indices": [2.036, 2.139, 2.261], "birefringence": 0.224, "reflectance_below_the_gap": 0.133, "electronic_polarisability_Å3_per_formula_unit": 11.3, "electronic_permittivity_tensor": [[5.07, 0, -0.2], [0, 4.57, 0], [-0.2, 0, 4.19]], "born_charges_e": [{"site": "Nb1", "mean": 6.27, "tensor": [[7.02, 0, -1.31], [0, 6.49, 0], [0.21, 0, 5.3]]}, {"site": "Nb2", "mean": 6.02, "tensor": [[7.13, 0, 0.62], [0, 5.91, 0], [-0.86, 0, 5.04]]}, {"site": "O1", "mean": -2.48, "tensor": [[-4.31, 0, 1.83], [0, -1.15, 0], [1.03, 0, -1.97]]}, {"site": "O2", "mean": -2.69, "tensor": [[-1.41, 0, 0.28], [0, -4.46, 0], [0.31, 0, -2.2]]}, {"site": "O3", "mean": -2.69, "tensor": [[-5.69, 0, -1.61], [0, -1.06, 0], [-0.99, 0, -1.33]]}, {"site": "O4", "mean": -1.65, "tensor": [[-1.06, 0, 0.28], [0, -0.84, 0], [0.57, 0, -3.04]]}, {"site": "O5", "mean": -2.79, "tensor": [[-1.68, 0, -0.09], [0, -4.89, 0], [-0.27, 0, -1.8]]}]}, "measured": ["Measured on Nb2O5 (B, C2/c): refractive index 2.64 (at 632.8 nm)."], "ground_state": {"method": "r²SCAN+rVV10", "program": "dft", "energy_above_hull_meV_per_atom": 68, "magnetic_order": "none"}, "notes_on_the_results": {"notes": ["Light that passes straight through the layers has indices of 2.139 and 2.249, which differ by 0.110.", "The remaining notes are on the crystal's structure and ground state.", "The crystal's relaxation moved far from the starting structure.", "The crystal lies 68 meV per atom above another structure of this formula, a measured one (COD 1528678) in space group C2/c."]}, "run_times": {"this_property": ["HSE06 single point (14 atoms, 18 k-points): 8 s on 16 vCPUs (AMD EPYC).", "HSE06 DFPT permittivity and Born charges with their ground state (14 atoms, 18 k-points, further k-points of its own for the field's response): 45 s on 16 vCPUs (AMD EPYC).", "Together these used 14 vCPU-minutes."]}}